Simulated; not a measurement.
{"formula": "Cu3Fe(PO4)4", "space_group": "Pm", "property": "refractive index and optical absorption", "method": {"name": "r²SCAN+U by independent particles, moved to HSE06's gap, without excitons, local fields, phonons or spin–orbit coupling", "program": "dft"}, "notes": ["HSE06 can hold up moments and open a false gap in a compound that is really a metal, as many with one d electron or a mixed valence are.", "The remaining notes are on the crystal's structure and ground state.", "r²SCAN binds monovalent Cu in oxides too weakly against divalent Cu and the metal, by about 0.1 eV for each Cu atom in our test against measurement. So it makes Cu₂O unstable against CuO and Cu, though the real one is stable.", "In our tests on oxides, the gap in r²SCAN with a U missed measured ones by 0.5 eV on average, and was about as often too wide as too narrow.", "r²SCAN+U can choose the wrong magnetic order, or give one to a crystal that really has none."], "caution": "Some of these results are doubtful; see the notes after them.", "values": {"refractive_index_at_589_nm": null, "onset_of_direct_absorption_at_1_per_μm_eV": null}, "structure": {"cell": {"a": 5.059, "b": 5.923, "c": 9.924, "beta": 93.05}, "sites": [["Cu", "1a", 0, 0, 0], ["Cu", "1a", 0.2303, 0, 0.499], ["Cu", "1b", 0.502, 0.5, 0.8786], ["Fe", "1b", 0.835, 0.5, 0.3978], ["P", "1a", 0.4189, 0, 0.8037], ["P", "1a", 0.7984, 0, 0.2929], ["P", "1b", 0.3251, 0.5, 0.5805], ["P", "1b", 0.9519, 0.5, 0.0791], ["O", "1a", 0.1024, 0, 0.3265], ["O", "1a", 0.1231, 0, 0.8285], ["O", "1a", 0.447, 0, 0.6497], ["O", "1a", 0.7754, 0, 0.1376], ["O", "1b", 0.0097, 0.5, 0.2308], ["O", "1b", 0.2723, 0.5, 0.7308], ["O", "1b", 0.6152, 0.5, 0.5569], ["O", "1b", 0.6494, 0.5, 0.0512], ["O", "2c", 0.0876, 0.2997, 0.0112], ["O", "2c", 0.1582, 0.307, 0.5073], ["O", "2c", 0.5749, 0.1986, 0.8687], ["O", "2c", 0.6686, 0.209, 0.3517]], "relaxed_in": "r²SCAN+U (U = 2.5 eV on Fe)", "starting_structure": "a calculated one from the Materials Project"}, "ground_state": {"method": "r²SCAN+U", "program": "dft", "energy_above_hull_meV_per_atom": 76, "magnetic_order": "antiferromagnetic"}, "notes_on_the_results": {"notes": ["The unshifted direct gap is under 0.15 eV. The dipoles grow as one over that gap, and a shift doesn't shrink them, so the absorption near the edge can be far too high. So none of the figures in these notes is given as a value.", "Optical spectrum by independent particles, in the DFT code with r²SCAN+U, without excitons, local fields, phonons or spin–orbit coupling. Every transition is moved up by 1.15 eV, which makes the least direct gap 1.20 eV, as in HSE06. That is also its band gap.", "The transition across r²SCAN+U's least direct gap is weak: its Kane energy 2|p|²/m is 0.01 eV, as a mean over polarisations. No transition at that point up to 3.0 eV higher has a mean Kane energy of 1 eV. But absorption is strong just above that gap, from transitions at other k-points, so this one doesn't describe the edge, which is given no Kane energy.", "Averaged over polarisations, absorption reaches 1 per μm (10⁴ cm⁻¹) at 1.20 eV, which is at the band gap of 1.20 eV, and 10 per μm at 1.20 eV. At 589 nm (2.10 eV) it is 13 per μm.", "Some polarisation reaches 1 per μm at 1.20 eV, and at 1.66 eV all of them do, a spread of 0.46 eV. The first polarisation lies along b and the last nearly perpendicular to the bc plane, 90° apart.", "Up to 8 eV, the mean ε₂ has a peak of 5.8 at 2.4 eV.", "With the ions held, the mean permittivity is 5.85 in the static limit, for a long-wave index of 2.42 and a birefringence of 1.028. At 589 nm the mean refractive index is 2.80 (2.12 at 14° from a, 2.78 along b and 3.47 at 17° from c), with a birefringence of 1.351. That photon's energy lies above the direct gap, so the index there is the real part of a complex one, and can change fast with the wavelength. The mean index doesn't rise from 656 nm to 486, where it is 2.51 and 2.29, so it has no Abbe number.", "Sunlight (AM1.5G) offers 40.0 mA/cm² above the band gap of 1.20 eV, of which a film 500 nm thick on a mirror, with no reflection at its front, absorbs 39.1. With only the radiative loss of a perfect absorber with that gap, the film's efficiency would be 32.5%.", "The shift exceeds the gap that it corrects, so the strength of the absorption near the edge is uncertain. In a magnet one shift for all transitions is crude, and those within an ion's own shell, which colour many such crystals, are missing."], "on_the_method": {"known_error": "Our tests don't cover a spectrum that fails its checks."}}, "run_times": {"this_property": ["HSE06 single point with band energies (48 atoms, 18 k-points, bands at 4 k-points, spin-polarised): 2.5 min on 32 vCPUs (AMD EPYC).", "r²SCAN+U single point with independent-particle optics, 2 runs (48 atoms, 180 k-points, spin-polarised): 8.9 min (1 k-point for the optics, 64 empty bands) and 6.0 h (142 empty bands) on 16 vCPUs (AMD EPYC).", "Together these used 100 vCPU-hours."]}}